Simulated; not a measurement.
{"formula": "BeS", "space_group": "F-43m", "property": "relaxed structure and ground state", "method": {"name": "PBE", "program": "dft", "in_general": "The crystal is relaxed with density functional theory in a plane-wave PAW code, using PBE, a GGA functional, with spin. DFT starts from a learned potential's guess (PET-MAD or PET-OMat) where that lies near the starting structure, and from the starting structure too where the guess goes far. A few collinear magnetic orders are tried wherever a moment survives, and the relaxation keeps the starting symmetry unless such an order lowers it. All this is at 0 K, for perfectly ordered crystals, without zero-point energy, spin–orbit coupling, a Hubbard U or long-range dispersion forces."}, "values": {"volume_Å3_per_atom": 14.49, "density_g_per_cm3": 2.35, "formation_energy_eV_per_atom": -1.071, "band_gap_eV": 3.15, "least_direct_gap_eV": 5.59, "magnetic_order": "none"}, "structure": {"cell": {"a": 4.876}, "sites": [["Be", "4a", 0, 0, 0], ["S", "4c", 0.25, 0.25, 0.25]], "relaxed_in": "PBE", "starting_structure": "a measured one from the Crystallography Open Database", "before_relaxation": {"space_group": "F-43m", "cell": {"a": 4.85}, "sites": [["Be", "4a", 0, 0, 0], ["S", "4c", 0.25, 0.25, 0.25]]}}, "measured": ["Measured at an unlisted temperature: a = 4.850 Å (Wyckoff, Crystal Structures, volume 1, 1963; COD 9008836). That cell is probably in the old kX units, and so may be 0.2% too short. The relaxed volume is 1.6% larger."], "notes_on_the_results": {"notes": ["Relaxed BeS: space group F-43m, 2 atoms in the primitive cell, 14.49 Å³ per atom, 2.35 g/cm³", "Neighbours: Be has 4 S at 2.11 Å [BeS₄ tetrahedron]. S has 4 Be at 2.11 Å. The shortest Be–Be distance is 3.45 Å.", "Formation energy: −1.071 eV per atom, from hcp Be (space group P6_3/mmc) and orthorhombic S₈ (space group Fddd).", "Magnetism: no moments survive from a start with parallel spins.", "Band gap (PBE): 3.15 eV, indirect, from Γ to X. The least direct gap is 5.59 eV, at a point near k = (0.09, 0.04, 0). Here k is in the reciprocal axes of the conventional cell."]}, "run_times": {"this_calculation": ["PBE single point, 2 runs (2 atoms): 1 s (7×7×7 k-mesh, spin-polarised) and 1 s (11×11×11 k-mesh) on 4 vCPUs (AMD EPYC).", "PBE relaxation (2 atoms, 7×7×7 k-mesh, 4 steps): 1 s on 4 vCPUs (AMD EPYC).", "PBE single point with band energies, 5 runs (2 atoms, 7×7×7 k-mesh): from 1 s (bands at 73 k-points) to 2 s (bands at 36 k-points) on 4 vCPUs, summing to 7 s.", "Together these used 40 vCPU-seconds."]}}